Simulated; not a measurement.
{"formula": "CaIrO3", "space_group": "Cmcm", "property": "magnetic moments under pressure", "method": {"name": "r²SCAN, from cells of slightly less and more volume with the shape and atoms relaxed, at 0 K", "program": "The DFT code (and the DFT code for the ground state's spin–orbit coupling)", "known_error": "In our tests of r²SCAN on three strongly magnetic metals, the net moment's fall with pressure was within 12% of the measured one in two of them, but three times too small in YFe₂, and in 29 crystals whose d ln m/d ln V was 1 or more, another meta-GGA found no magnetic order in half, and typically differed by a factor of two in the rest."}, "notes": ["The values leave out spin–orbit coupling.", "The remaining notes are on the crystal's structure and ground state.", "Without a U, r²SCAN can turn an insulating oxide or halide with moments into a metal.", "The magnetic orders were compared without spin–orbit coupling, which is strong on Ir, and can change which is lowest.", "r²SCAN can give a metal moments that are too large, or that the real one lacks, and can choose the wrong order."], "caution": "The crystal's structure or ground state is in some doubt; see the notes after the results.", "values": {"log_moment_slope_with_log_volume": null, "hydrostatic_bulk_modulus_GPa": 177}, "measured": ["The measured bulk modulus is 181 GPa, fitted with a pressure derivative of 2.3, by diamond-anvil compression to 8 GPa, on a single crystal (Ballaran et al., American Mineralogist, 2007).", "Crystals usually soften as they warm, so a modulus that is measured at room temperature tends to lie below the true one at 0 K.", "Measured: bulk modulus 180.2 GPa (powder, in situ x-ray diffraction under pressure)."], "structure": {"cell": {"a": 3.17, "b": 9.777, "c": 7.288}, "sites": [["Ca", "4c", 0, 0.2483, 0.25], ["Ir", "4a", 0, 0, 0], ["O", "4c", 0, 0.9217, 0.25], ["O", "8f", 0, 0.3745, 0.5506]], "relaxed_in": "r²SCAN", "starting_structure": "a measured one from the Crystallography Open Database"}, "ground_state": {"method": "r²SCAN", "program": "The DFT code, and the DFT code for spin–orbit coupling, in r²SCAN's locally collinear form", "energy_above_hull_meV_per_atom": 0, "magnetic_order": "antiferromagnetic", "kind_of_order_is_decided_in_this_method": false}, "notes_on_the_results": {"notes": ["With 2% less and more volume (steps of 0.02 in ln V), and the shape and atoms relaxed, in the same magnetic order, the pressure changes by +3.71 and −3.38 GPa, which is a bulk modulus of 177 GPa. Each 1% of volume changes a by 0.26%, b by 0.49% and c by 0.25%.", "The remaining notes are on the crystal's structure and ground state.", "Learned potentials relaxed some other structures of this formula and put them higher, and DFT didn't calculate them, so one may still be lower.", "The magnetic order is undecided, since the lowest states are too close to rank with confidence.", "With the coupling, single spins ended up to 24° from their starting order and axis, so its changes include that.", "With spin–orbit coupling, Ir's spin density can point many ways within each atom, and r²SCAN has no unique form for that. The run with it takes the locally collinear form, which follows the spin's direction at each point. The gap and Ir's spin can depend strongly on that choice, and on the code. The projected form, which is the DFT code's default and takes only the spin along one axis, tends to give narrower gaps, and the multicollinear form wider ones. None is known to be the most accurate."]}, "run_times": {"this_property": ["r²SCAN relaxation in a fixed cell, 6 runs (20 atoms, 480 k-points, spin-polarised): from 56 s (2 steps) to 4.1 min (5 steps) on 16 vCPUs, summing to 15 min."]}}